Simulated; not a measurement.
{"formula": "AuNb2Se6", "space_group": "C2/m", "property": "Bader charges", "method": {"name": "r²SCAN+rVV10, with Bader's analysis of the density", "program": "our DFT code", "known_error": "In our tests on over 100 crystals, our DFT code's and VASP's mean charges of an element differed by 0.01 e in the median, and by about 0.3 e at most, in perchlorates, where our DFT code's match a calculation with all the electrons."}, "notes": ["Sites are numbered by element in the order of the structure's list, and are given only where an element's atoms differ by 0.05 e or more.", "A Bader charge is not an oxidation state: in a salt it's usually smaller, and in an alloy it also counts how the atoms share the space.", "Our own script averages the atoms' charges, and gives any maximum of the density on a bond between two like atoms of a non-metal or metalloid to those atoms.", "Electrons between the atoms, as in an electride, count as an atom's unless the density has a maximum there.", "The values leave out spin–orbit coupling."], "structure": {"cell": {"a": 12.597, "b": 3.423, "c": 10.543, "beta": 116.24}, "sites": [["Au", "2a", 0, 0, 0], ["Nb", "4i", 0.3176, 0, 0.7083], ["Se", "4i", 0.01, 0, 0.2435], ["Se", "4i", 0.223, 0, 0.131], ["Se", "4i", 0.3413, 0, 0.46]], "relaxed_in": "r²SCAN+rVV10", "starting_structure": "a calculated one from the Alexandria database"}, "values": {"mean_charges_e": {"Au": 0.01, "Nb": 1.67, "Se": -0.56}, "charges_of_unlike_sites_e": {"Se1": -0.5, "Se2": -0.5, "Se3": -0.67}, "mean_basin_volumes_Å3": {"Au": 21.5, "Nb": 13.1, "Se": 26.0}}, "ground_state": {"method": "r²SCAN+rVV10", "program": "our DFT code", "energy_above_hull_meV_per_atom": 20, "magnetic_order": "none"}, "run_times": {"this_property": ["Our DFT code, r²SCAN+rVV10 single point with Bader charges (9 atoms, 432 k-points): 14 s on 16 vCPUs (AMD EPYC)."]}}